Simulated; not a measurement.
{"formula": "GeSi", "space_group": "F-43m", "property": "point defect", "of": {"defect": "interstitial Ar"}, "method": {"name": "DD-RSH-CAM supercell at one k-point, with the atoms relaxed from where r²SCAN left them after a search in PBEsol, and corrected for its size, with r²SCAN's changes of energy in a larger supercell of 128 atoms", "program": "VASP 6.6.1, with our DFT code for the band gap and the permittivities, and pydefect 0.10.1 for the correction", "known_error": "This sort of defect wasn't checked systematically, but donors' levels deeper than 0.1 eV were 0.4 eV from measured ones on average, and anion vacancies' 0.2 eV; those tests had no larger supercell and no relaxation in the hybrid. This method failed a later check on impurities of many sorts, though it would have passed without the cases in Ge. It missed 6 of 24 measured levels, and we allowed at most a fifth. With each missed one put at a band edge, it was off by 19% of the gap on average, and a guess of mid-gap by 28%. That leaves out 82 more, which it hadn't settled or hadn't been run for. Of the 17 in hosts other than Ge it missed 3, and was off by 14%, against that guess's 25%."}, "notes": ["Charges from +2 to −2 were calculated, in a supercell of 54 atoms whose images lie 11.8 Å apart. There, at one mean-value k-point, away from Γ, VASP relaxed eleven defect structures with PBEsol, and then, with r²SCAN, the best at each charge that the defect held. A relaxation stops, often at its first step in the second functional, once it is predicted to gain under 4 meV more in the first or 8 meV in the second, and that gain is counted. One that runs out of steps may have up to 50 meV left. The size correction (after Kumagai and Oba) uses a static permittivity of 13.0.", "VASP then relaxed the perfect cell and one of the defect's structures in DD-RSH-CAM, on the same lattice. The perfect cell's atoms hardly moved. The valence-band top is the perfect cell's highest level, moved by r²SCAN's step from its k-point to the true top, and the gap of 1.0 eV is DD-RSH-CAM's by our DFT code. DD-RSH-CAM's share of exact exchange falls from 100% at short range to 8% at long range, which is the inverse of the crystal's electronic permittivity, and is half way between at 0.4 Å.", "Only its likeliest places were calculated, so a lower one may have been missed. Only the nearest neighbours are listed, so longer bonds may be left out."], "caution": "Some of these results are doubtful; see the notes after them.", "structure": {"cell": {"a": 5.545}, "sites": [["Ge", "4a", 0, 0, 0], ["Si", "4c", 0.25, 0.25, 0.25]], "relaxed_in": "r²SCAN", "starting_structure": "a calculated one from the Materials Project"}, "values": {"host_band_gap_eV": 1.01, "stable_charges": [0], "transition_levels": []}, "ground_state": {"method": "r²SCAN", "program": "our DFT code", "energy_above_hull_meV_per_atom": 13, "magnetic_order": "none"}, "notes_on_the_results": {"notes": ["With r²SCAN, VASP also relaxed the states that are stable or nearly so in a larger supercell, of 128 atoms whose images lie 15.7 Å apart, and corrected them likewise. That changed their energies by −0.11 eV at 0. DD-RSH-CAM wasn't run in that cell, and its energies at those charges are given the same changes.", "The defect is neutral at every Fermi level, with no level found in the gap. No positive state was found to be stable in the gap. No negative state was found to be stable in the gap.", "Counting from the valence-band top, the study from r²SCAN's energies, in HSE06's gap of 1.1 eV, has no level in the gap.", "At a charge of 0, it has 4 Si at 2.55 Å and 6 Ge at 2.85 Å.", "The defect's own relaxation in DD-RSH-CAM gained 0.00 eV at 0.", "Another form of this crystal is 5 meV per atom lower, so this one may be unstable to a distortion that this supercell can't hold.", "The functionals r²SCAN, HSE06 and DD-RSH-CAM agree that this defect stays neutral, with no donor or acceptor level. These results aren't independent: each hybrid starts from r²SCAN's structures and spins and tries no other charge, and r²SCAN takes HSE06's band edges.", "Across a series of dopants between the atoms in this crystal, r²SCAN and HSE06 agree on the trend of the levels that both give as values. Among 7 dopants, 25 pairs of those levels have the same charges and lie at least 5% of the gap apart in some functional, and both put 25 of these pairs in the same order. That leaves out any level that one of them doesn't settle, on which they may agree less. On whether a dopant can turn positive, negative, both or neither anywhere in the gap, they agree for 14 of the 14 whose stable charges both give. DD-RSH-CAM has too few of those levels to be compared.", "The remaining notes are on the crystal's structure and ground state.", "At its size, the gap in r²SCAN is typically 20 to 40% too narrow, by our tests, and can be under half the real one."]}, "run_times": {"this_property": ["Our DFT code, r²SCAN DFPT permittivity and Born charges with their ground state (2 atoms, 7×7×7 k-mesh, 10×10×10 k-mesh for the density and further k-points of its own for the field's response): 20 s on 4 vCPUs (Intel Xeon Platinum 8488C).", "Our DFT code, RPA@r²SCAN dielectric matrix at one q-point with its ground state (2 atoms, 2×2×2 k-mesh, 383 empty bands, 150 eV screening cutoff): 2 s on 4 vCPUs (AMD EPYC).", "Our DFT code, DD-RSH-CAM single point (2 atoms, 7×7×7 k-mesh): 4 s on 16 vCPUs (AMD EPYC).", "Our DFT code, DD-RSH-CAM's screened stand-in single point with band energies (2 atoms, 7×7×7 k-mesh, bands at 3 k-points): 7 s on 16 vCPUs (AMD EPYC).", "Our DFT code, r²SCAN single point (2 atoms, 6×6×6 k-mesh): 2 s on 4 vCPUs (AMD EPYC 9R05).", "Our DFT code, HSE06 single point with band energies (2 atoms, 7×7×7 k-mesh, bands at 3 k-points): 6 s on 16 vCPUs (AMD EPYC).", "Our DFT code, r²SCAN single point with band energies (2 atoms, 432 k-points, bands at 4 k-points): 3 s on 4 vCPUs (Intel Xeon 6975P-C).", "Our DFT code, r²SCAN DFPT Γ-point phonons, permittivity and Born charges with their ground state (2 atoms, 7×7×7 k-mesh, 10×10×10 k-mesh for the density and further k-points of its own for the field's response): 12 s on 4 vCPUs (Intel Xeon 6975P-C).", "pydefect, finite-size charge corrections, 8 runs: 2 to 3 s each on 4 vCPUs, summing to 17 s.", "Its runs, timed or not, include those on the perfect crystal, and the semilocal search for the defect's structures."]}}